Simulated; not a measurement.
{"formula": "Hf3Ag2In2", "space_group": "C2/m", "property": "plasma frequency and Fermi velocity", "method": {"name": "r²SCAN", "program": "The DFT code and BoltzTraP2 26.3.1", "known_error": "In our tests on 28 metals, its plasma frequencies missed the measured ones by 13% in the median and were mostly too high, most of all in the magnets Fe and FeSn, at 1.7 and 2.6 times the measured."}, "notes": ["BoltzTraP2 interpolated the bands from 1667 irreducible k-points. The sums over the Fermi surface are at 300 K, without spin–orbit coupling. The plasma frequency is Drude's, unscreened. All electrons are taken to have one mean free path λ, which isn't calculated. Correlations that make electrons heavier are left out.", "These are the figures of the magnetic order that is given, and can change much with that order.", "The remaining notes are on the crystal's structure and ground state.", "r²SCAN can give a metal moments that are too large, or that the real one lacks, and can choose the wrong order."], "values": {"plasma_frequency_eV": 2.92, "rms_fermi_velocity_1e5_m_per_s": 3.72, "resistivity_times_mean_free_path_1e-16_ohm_m2": 22.9, "lowest_plasma_frequency_eV": 2.54, "highest_plasma_frequency_eV": 3.14, "resistivity_times_mean_free_path_along_best_axis_1e-16_ohm_m2": 20.1, "resistivity_times_mean_free_path_along_worst_axis_1e-16_ohm_m2": 28.1}, "structure": {"cell": {"a": 11.767, "b": 3.256, "c": 7.681, "beta": 103.77}, "sites": [["Hf", "2a", 0, 0, 0], ["Hf", "4i", 0.1446, 0, 0.4039], ["Ag", "4i", 0.2887, 0, 0.8733], ["In", "4i", 0.4101, 0, 0.2887]], "relaxed_in": "r²SCAN", "starting_structure": "a calculated one from the Alexandria database"}, "ground_state": {"method": "r²SCAN", "program": "dft", "energy_above_hull_meV_per_atom": 80, "magnetic_order": "antiferromagnetic"}, "notes_on_the_results": {"notes": ["The plasma frequency is 3.14 eV along b, 3.06 at 3° from the normal to the bc plane and 2.54 at 3° from c, with a root mean square of 2.92. On their own k-mesh, these sums have 0.48 states per eV and atom at the Fermi level.", "The resistivity times λ is 20.1 × 10⁻¹⁶ Ω m² at 5° from the normal to the bc plane, 21.8 along b and 28.1 at 5° from c, with a harmonic mean of 22.9."]}, "run_times": {"this_property": ["r²SCAN single point with band energies, 9 runs (14 atoms, 375 k-points, spin-polarised): from 43 s (bands at 88 k-points) to 2.1 min (bands at 320 k-points) on 16 vCPUs (AMD EPYC), summing to 14 min.", "BoltzTraP2, band interpolation and Boltzmann transport, 4 runs (14 atoms, 14 bands): from 4 s (88 irreducible k-points) to 13 s (1,667 irreducible k-points) on 4 vCPUs (Intel Xeon), summing to 26 s.", "Together these used 3.7 vCPU-hours."]}}